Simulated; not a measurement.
{"formula": "HgCd2S3", "space_group": "Cc", "property": "Seebeck coefficient against doping and temperature", "of": {"carriers": "electrons"}, "method": {"name": "Boltzmann equation at a constant relaxation time, on HSE06's bands with spin–orbit coupling, as our own script fitted them to its levels and r²SCAN's", "program": "The DFT code and BoltzTraP2 26.3.1", "known_error": "In our tests on 16 doped crystals with gaps under 1 eV in r²SCAN, it missed 66 measured coefficients by 20 μV/K in the median, and nine in ten by under 70."}, "notes": ["BoltzTraP2 interpolated the bands from 424 k-points that symmetry leaves distinct, and misses further points near the edges by about 3 meV.", "Each mass is that of one parabolic band with as many electrons and the same conductivity or Seebeck coefficient.", "The values without an axis are for grains of all orientations side by side. In so low a symmetry the axes are the conductivity's principal ones, which are found anew at each doping and temperature.", "While one sign of carrier conducts, the coefficient depends on how the relaxation time changes with energy, and not on its length. The second set of values has scattering in proportion to the density of states, which in doped crystals missed measurements by more, nearly always falling short, and sometimes had the wrong sign.", "The highest power factor is sought among the dopings of 10¹⁷ to 10²¹ per cm³ that give the coefficient the carriers' own sign, and leave the Fermi level within 0.5 eV of the gap.", "Doping only moves the Fermi level in the static crystal's bands, which is crude at 10²¹ per cm³. Phonon drag and polarons are left out, and whether the crystal can be so doped or so heated isn't calculated.", "The remaining notes are on the crystal's structure and ground state.", "Without spin–orbit coupling, a narrow gap in r²SCAN+rVV10 of a compound of Sb, Te, Hg or Tl can be too wide as well as too narrow."], "caution": "Some of these results are doubtful; see the notes after them.", "values": {"net_doping_per_cm3": [1e+18, 1e+19, 1e+20, 1e+21], "seebeck_coefficient_microvolt_per_K": {"300 K": [-244, -89, -24, null], "600 K": [-335, -156, -49, null], "900 K": [-392, -205, -72, null]}, "seebeck_coefficient_with_scattering_by_density_of_states_microvolt_per_K": {"300 K": [-194, -53, -7, null], "600 K": [-279, -105, -15, null], "900 K": [-331, -146, -26, null]}, "seebeck_coefficient_by_axis_microvolt_per_K": {"best conducting": {"300 K": [-244, -89, -24, null], "600 K": [-335, -156, -49, null], "900 K": [-392, -205, -73, null]}, "second": {"300 K": [-244, -89, -24, null], "600 K": [-335, -156, -49, null], "900 K": [-392, -205, -72, null]}, "third": {"300 K": [-244, -89, -24, null], "600 K": [-335, -156, -49, null], "900 K": [-392, -205, -72, null]}}, "conductivity_over_relaxation_time_1e18_per_ohm_m_s": {"300 K": [0.19, 1.7, 12, null], "600 K": [0.17, 1.7, 12, null], "900 K": [0.16, 1.6, 12, null]}, "conductivity_over_relaxation_time_by_axis_1e18_per_ohm_m_s": {"best conducting": {"300 K": [0.19, 1.8, 13, null], "600 K": [0.18, 1.7, 12, null], "900 K": [0.16, 1.6, 12, null]}, "second": {"300 K": [0.19, 1.7, 12, null], "600 K": [0.17, 1.6, 12, null], "900 K": [0.16, 1.5, 12, null]}, "third": {"300 K": [0.19, 1.7, 12, null], "600 K": [0.17, 1.6, 12, null], "900 K": [0.16, 1.5, 12, null]}}, "undoped_seebeck_coefficient_microvolt_per_K": {"900 K": -530}, "undoped_seebeck_coefficient_with_scattering_by_density_of_states_microvolt_per_K": {"900 K": -821}, "undoped_seebeck_coefficient_by_axis_microvolt_per_K": {"best conducting": {"900 K": -520}, "second": {"900 K": -531}, "third": {"900 K": -537}}, "undoped_conductivity_over_relaxation_time_1e18_per_ohm_m_s": {"900 K": 0.00059}, "undoped_conductivity_over_relaxation_time_by_axis_1e18_per_ohm_m_s": {"best conducting": {"900 K": 0.00059}, "second": {"900 K": 0.00058}, "third": {"900 K": 0.00058}}, "undoped_carriers_of_each_sign_per_cm3": {"900 K": 3000000000000000.0}, "fermi_level_above_the_conduction_band_bottom_eV": {"300 K": [0.0, 0.11, 0.44, null], "600 K": [-0.07, 0.09, 0.43, null], "900 K": [-0.16, 0.05, 0.41, null]}, "conductivity_mass_in_electron_masses": {"300 K": [0.15, 0.16, 0.23, null], "600 K": [0.16, 0.17, 0.23, null], "900 K": [0.17, 0.18, 0.24, null]}, "seebeck_mass_in_electron_masses": {"300 K": [0.14, 0.15, 0.17, null], "600 K": [0.15, 0.15, 0.18, null], "900 K": [0.15, 0.15, 0.18, null]}, "highest_power_factor_over_relaxation_time_1e10_W_per_m_K2_s": {"300 K": 1.5, "600 K": 4.1, "900 K": 7.3}, "doping_at_that_power_factor_per_cm3": {"300 K": 5e+18, "600 K": 1e+19, "900 K": 3e+19}, "seebeck_coefficient_at_that_power_factor_microvolt_per_K": {"300 K": -132, "600 K": -133, "900 K": -134}, "gap_of_these_bands_eV": 1.51}, "structure": {"cell": {"a": 7.182, "b": 12.436, "c": 7.188, "beta": 109.53}, "sites": [["Hg", "4a", 0, 0.0841, 0], ["Cd", "4a", 0.0001, 0.25, 0.5002], ["Cd", "4a", 0.4985, 0.0829, 0.5002], ["S", "4a", 0.3729, 0.4159, 0.123], ["S", "4a", 0.3739, 0.2483, 0.6266], ["S", "4a", 0.3774, 0.0837, 0.1266]], "relaxed_in": "r²SCAN+rVV10", "starting_structure": "a calculated one from the Alexandria database"}, "ground_state": {"method": "r²SCAN+rVV10", "program": "dft", "energy_above_hull_meV_per_atom": 18, "magnetic_order": "none"}, "notes_on_the_results": {"notes": ["The bands are r²SCAN's, corrected by a fit to HSE06's own levels at 38 k-points. Near the edges the fit misses a point that is left out of it by about 5 meV, on average.", "The bands have a gap of 1.51 eV, against a gap of 0.93 eV in r²SCAN with spin–orbit coupling.", "Within 0.3 eV of their bottom, the conduction bands have minima at Γ (one valley).", "The undoped values hang on the gap, and the coefficient above all on the assumption that electrons and holes have the same relaxation time. At 900 K they hold only for a perfect crystal, since a real one's defects can outnumber so few carriers. At 900 K the coefficient can be tens of μV/K off, since the sums count no state over 18 kT from the Fermi level. At 300 and 600 K the gap is too wide for the sums to give them.", "A null Seebeck coefficient at one doping is where the Fermi level would lie over 0.5 eV beyond the gap, which wasn't calculated."]}, "run_times": {"this_property": ["r²SCAN single point, 2 runs (12 atoms): 10 s (32 k-points) and 32 s (135 k-points) on 4 vCPUs (AMD EPYC).", "r²SCAN single point with band energies (12 atoms, 84 k-points, bands at 150 k-points): 22 s on 16 vCPUs (AMD EPYC).", "r²SCAN single point with band energies (12 atoms, 84 k-points, bands at 5 k-points): 33 s on 4 vCPUs (AMD EPYC).", "r²SCAN+SOC single point with band energies, 9 runs (12 atoms, 4×4×4 k-mesh): from 20 s (bands at 8 k-points) to 76 s (bands at 74 k-points) on 16 vCPUs, summing to 7.3 min.", "Gaussian-process model of a hybrid's correction to the bands, 3 runs: 3 to 5 s each on 4 vCPUs (AMD EPYC), summing to 12 s.", "HSE06+SOC single point with band energies, 3 runs (12 atoms, 18 k-points, light settings): from 99 s to 2.9 min (both of those: bands at 9 k-points) on 32 vCPUs (AMD EPYC), summing to 6.4 min.", "BoltzTraP2, band interpolation and Boltzmann transport (12 atoms, 14 bands, 424 irreducible k-points): 27 s on 4 vCPUs (AMD EPYC).", "BoltzTraP2, band interpolation and search for valleys (12 atoms, 14 bands, 424 irreducible k-points): 21 s on 4 vCPUs (AMD EPYC).", "Together these used 5.6 vCPU-hours."]}}